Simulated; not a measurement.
{"formula": "Nb4W2Ga3C3", "space_group": "C2/c", "property": "relaxed structure and formation energy", "method": {"name": "r²SCAN", "program": "dft", "known_error": "On alloys and other crystals with few anions or none in our tests, it missed measured formation enthalpies by 0.05 eV per atom and volumes by 1.5% on average. Its competing phases and elements may have used any of our builds. Put on one zero, their energies agreed within 0.13 meV per atom in nine of ten, but about one magnetic run in fifty ended in another state."}, "notes": ["A learned potential took the relaxation's first steps, and DFT finished it. No distortion of lower symmetry was looked for, except any that an order of spins or orbitals brings, so the crystal may be unstable against one.", "The values with spin–orbit coupling rest on a further run, with no atom moved. All the others leave it out.", "The hull is built from a list of measured and predicted phases of these elements, in the same method. Most of those were relaxed by a learned potential and then loosely by DFT, which in a few left the potential's cell as it was.", "In our tests the cohesive energies of 22 transition metals missed by 0.4 eV per atom on average, and a compound carries its elements' errors in proportion.", "The states at the Fermi level are averaged over about 0.1 eV.", "A label such as Nb1 counts that element's sites, in the structure's order.", "The formation energy is relative to bcc Nb, bcc W, α-Ga and graphite.", "Our list of phases has no other structure of this formula, so none was compared."], "values": {"formation_energy_eV_per_atom": -0.407, "energy_above_hull_meV_per_atom": 49, "cohesive_energy_eV_per_atom": 6.49, "band_gap_eV": 0.0, "states_at_fermi_level_per_eV_per_atom": 0.39, "unenhanced_sommerfeld_coefficient_mJ_per_K2_per_mol_of_atoms": 0.93, "density_g_per_cm3": 9.74, "volume_Å3_per_atom": 13.99, "magnetic_order": "none", "formation_energy_with_spin_orbit_eV_per_atom": -0.399, "band_gap_with_spin_orbit_eV": 0.0, "states_at_fermi_level_with_spin_orbit_per_eV_per_atom": 0.39, "dimensions_of_bonding": 3, "is_polar": false, "nearest_neighbours_Å": {"W–C": 2.1, "Nb–C": 2.18, "W–Ga": 2.75}, "neighbours": {"Nb1 and Nb2": "3 C at 2.18 to 2.19 Å, 3 Ga at 2.80 to 2.81 Å, 4 W at 2.95 to 3.14 Å and 5 Nb at 3.05 to 3.14 Å", "W": "3 C (1 at 2.10 and 2 at 2.12 Å), 3 Ga (2 at 2.75 and 1 at 2.76 Å), 1 W at 2.86 Å and 8 Nb (2 at 2.95, 4 at 3.12 and 2 at 3.14 Å)", "Ga1 and Ga2": "2 W at 2.75 to 2.76 Å, 4 Nb at 2.80 to 2.81 Å and 6 Ga (2 at 2.85 and 4 at 3.27 Å)", "C1": "2 W at 2.10 Å and 4 Nb at 2.19 Å [CW₂Nb₄ octahedron, angles 87 to 93°]", "C2": "2 W at 2.12 Å and 4 Nb (2 at 2.18 and 2 at 2.19 Å) [CW₂Nb₄ octahedron, angles 85 to 94°]"}, "lowest_mixture_of_other_formulas": [{"formula": "Nb3GaC2", "space_group": "P6_3/mmc", "share_of_atoms": 0.562, "formation_energy_eV_per_atom": -0.642, "structure_is_by_analogy": true}, {"formula": "NbGa3", "space_group": "I4/mmm", "share_of_atoms": 0.208, "formation_energy_eV_per_atom": -0.348, "structure_is_from": "the Materials Project"}, {"formula": "WC", "space_group": "P-6m2", "share_of_atoms": 0.125, "formation_energy_eV_per_atom": -0.177, "structure_is_from": "the Materials Project"}, {"formula": "W", "share_of_atoms": 0.104}], "energy_above_that_mixture_meV_per_atom": 49}, "structure": {"cell": {"a": 9.378, "b": 5.416, "c": 13.589, "beta": 103.37}, "sites": [["Nb", "8f", 0.1143, 0.0821, 0.0934], ["Nb", "8f", 0.2183, 0.0841, 0.4066], ["W", "8f", 0.0566, 0.4157, 0.9169], ["Ga", "4e", 0, 0.8881, 0.25], ["Ga", "8f", 0.152, 0.4323, 0.2502], ["C", "4c", 0.25, 0.25, 0], ["C", "8f", 0.0835, 0.2493, 0.5]], "relaxed_in": "r²SCAN", "before_relaxation": {"source": "a calculated one from the Open Quantum Materials Database", "space_group": "C2/c", "cell": {"a": 9.412, "b": 5.442, "c": 13.718, "beta": 103.29}, "sites": [["Nb", "8f", 0.1142, 0.0817, 0.093], ["Nb", "8f", 0.2181, 0.084, 0.407], ["W", "8f", 0.0569, 0.4157, 0.9169], ["Ga", "4e", 0, 0.8857, 0.25], ["Ga", "8f", 0.1538, 0.427, 0.2499], ["C", "4c", 0.25, 0.25, 0], ["C", "8f", 0.083, 0.2507, 0.5001]]}}, "notes_on_the_results": {"notes": ["Through its 3 C, each Nb shares edges with 2 Nb and 1 W, and corners with 5 Nb (Nb–C–Nb 91 to 180°) and 4 W. Through its 3 C, W shares edges with 2 Nb and 1 W, and corners with 8 Nb and 1 W (W–C–W 180°). That count leaves out Ga.", "No lower state came from starting with parallel or opposed spins."]}, "run_times": {"relaxation_and_ground_state": ["The learned potential PET-MAD, first guess at the structure, which DFT may not use (24 atoms): 12 s on 4 vCPUs (Intel Xeon).", "r²SCAN single point, 12 runs: from 7 s (24 atoms, 120 k-points, light settings) to 1.8 min (48 atoms, 48 k-points, spin-polarised, light settings) on 16 vCPUs, summing to 6.1 min.", "r²SCAN relaxation (24 atoms, 120 k-points, 6 steps): 15 s on 16 vCPUs (AMD EPYC).", "r²SCAN single point with band energies (24 atoms, 144 k-points, bands at 215 k-points): 33 s on 16 vCPUs (AMD EPYC).", "r²SCAN single point with density of states (24 atoms, 54 k-points, 432-point k-mesh for the density of states): 16 s on 16 vCPUs (AMD EPYC).", "r²SCAN+SOC single point with density of states (24 atoms, 54 k-points, 432-point k-mesh for the density of states): 49 s on 16 vCPUs (AMD EPYC).", "Together these used 2.1 vCPU-hours."]}}